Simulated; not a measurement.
{"step": "Ti(cyclo[CCHCHCHCH])(Cp)* → Ti(Cp)* + cyclo[CCHCHCHCH]*", "abbreviations": {"Cp": "cyclopentadienyl, C5H5"}, "face": "TiN(100)", "about": "Part of a network of reactions for the thermal atomic layer deposition of TiN on itself. The slab was cut from the crystal at rev-vdW-DF2's lattice (a = 4.230 Å), and is 6.4 Å thick, with its lowest 50% of atoms held and N and Ti outermost. In rev-vdW-DF2 it had the lowest surface energy of 6 endings with the film's own formula, of 6 low-index faces that aren't polar, each in its smallest cell. In rev-vdW-DF2's tests of this slab with Cl, CO and an adatom, a finer k-mesh than the energies' moved an energy of adsorption by up to 0.03 eV (1.4%), a wider cell (where the site was the same) by 0.010 eV (0.5%), and more held layers by 0.12 eV (6.2%), where the percentages are of those energies' mean size. Its low work function can bring the program's warning of density in the vacuum, but 7.5 Å more vacuum moved the energies of NH₃, NH₂ and Br by under 0.001 eV (0.1% of their binding). Vibrations are taken on a rigid slab, so by the reduced mass the stretch of a bond to one of its N, other than H's, can be a quarter or more too low.", "method": "Plane-wave PAW DFT in our DFT code. rev-vdW-DF2 made the structures and vibrations, from starts that learned potentials proposed, and r²SCAN+rVV10, optB88-vdW and RPBE are single points on those structures. optB88-vdW is close kin to rev-vdW-DF2, so their agreement shows little, and RPBE has no dispersion, so it binds large fragments too weakly. A star marks what is adsorbed. Each fragment is alone in its cell on a clean face, where a film that grows is crowded and rough. Energies are electronic, with no zero-point energy unless they say so. The slab is Ti60N60, with its lowest 60 atoms held, in a cell of 1.34 nm² by 25 Å, with a dipole correction. Its k-mesh is 2×2 shifted for structures and 2×2 shifted for energies, which are extrapolated from a Gaussian smearing of 0.2 eV. Each energy had a search for lower electronic states. rev-vdW-DF2's also tested for a magnet, and the other methods have spin only where it found one. Wavenumbers are with the slab held still, so by the reduced mass the stretch of a bond to one of its atoms is too low, by up to about half where that atom is much the lighter. Reactants and products are each at their lowest found, and apart, from runs that aren't among those timed here. Atoms count as bonded within 1.22 times the sum of their covalent radii plus 0.1 Å, and hollows of different stacking aren't told apart.", "search": "The learned potential PET-MAD began 64 scans, and refined the lowest. Another learned potential climbed from 32 copies of the lowest tops. DFT tried 4 of the lowest paths, and a lower one may exist. Moves between sites and conformers are taken to be faster than the step. One calculator jumped between all these structures, which is the likely cause of any warning on its trajectory's energy.", "known_errors": ["Against 15 barriers of small molecules on Ru, Rh, Ir and NiAl, derived from measurements (three are those of functionals that match molecular beams, one of them RPBE), the mean absolute error was 0.41 eV (46% of the mean size) in rev-vdW-DF2, 0.50 (55%) in r²SCAN+rVV10, 0.35 (39%) in optB88-vdW and 0.16 (18%) in RPBE. On average rev-vdW-DF2 put the 7 from the gas 0.56 eV (77%) too low, the 5 splittings on the surface 0.29 eV (31%) too low and the 3 recombinations 0.28 eV (22%) too high. In rev-vdW-DF2, 29 differences between them of over 0.2 eV (0.87 on average) were 58% off, and 86% had the right sign. So rev-vdW-DF2 missed our pass mark (0.2 eV and 25%, with differences under 50% off and 85% right in sign). RPBE met it. Trends between faces are barely tested. No measured case had a halogen, a precursor or a large ligand, or was on Mo or a silicide.", "In all 26 whole reactions that were checked against tabulated enthalpies (of metal halides, carbonyls and RuO₄), all four methods put the way from the gaseous precursor to the film too far uphill, by a mean 1.6 to 1.9 eV a molecule (47% to 57% of the mean size). Their spread doesn't show this error, and how it's shared among the steps is unknown.", "A random 162 steps were searched again on PET-MAD alone, about three times as hard and from another seed. In rev-vdW-DF2 its top was over 0.1 eV lower (about 14% of a typical barrier) in 24, and that much higher in 11. Only 10 of the lower ones were converged saddles that lead to the products, and those were at most 0.5 eV lower.", "As a test of the program alone, VASP made r²SCAN+rVV10 single points on the same structures for 1099 steps of smaller fragments without spin. Its barriers differed from our DFT code's by a mean 0.004 eV (0.6% of their mean size), and by at most 0.03."], "outcome": "The top is a saddle that was converged on DFT's forces, with a negative curvature along its mode. DFT relaxations from its two sides gave the structures before and after it. Those could stop at 0.05 eV/Å, so either may be a shelf and no true minimum. The Ti–C distance is already 2.79 Å in the minimum before this saddle, which is past what counts as a bond. DFT also followed that first stretch, and its top lies 0.15 eV lower in rev-vdW-DF2, though that is no converged saddle.", "top_above_the_reactants_eV": {"rev-vdW-DF2": 1.69, "r²SCAN+rVV10": 1.69, "optB88-vdW": 1.63, "RPBE": 1.87, "range": "0.24 eV, 14% of their mean size (0.06 eV without RPBE)"}, "reaction_energy_eV": {"rev-vdW-DF2": 1.68, "r²SCAN+rVV10": 1.63, "optB88-vdW": 1.61, "RPBE": 1.51, "range": "0.17 eV, 11% of their mean size (0.07 eV without RPBE)", "signs": "agree"}, "rates": {"about": "By transition-state theory, at kT/h over the highest in free energy of the top and the two sides, with no tunnelling, diffusion or count of equivalent paths. Where two fragments meet, a constant is per site, and is to be multiplied by both coverages. The adsorbate's atoms vibrate harmonically on a rigid slab, with imaginary modes and those under 50 cm⁻¹ raised to that, which understates the entropy of what is loosely bound.", "°C": [200, 300, 400], "forward": {"rev-vdW-DF2_zero_point_change_to_the_top_eV": -0.11, "rev-vdW-DF2_prefactor_over_the_top_at_300_°C_per_s": "2.1e+13", "log10_rate_constant_per_s": {"rev-vdW-DF2": [-3.5, -0.5, 1.6], "r²SCAN+rVV10": [-3.5, -0.5, 1.6], "optB88-vdW": [-2.9, 0.0, 2.1], "RPBE": [-5.4, -2.1, 0.3], "range": [2.5, 2.1, 1.8], "range_without_RPBE": [0.6, 0.5, 0.5]}}, "backward": {"rev-vdW-DF2_zero_point_change_to_the_top_eV": -0.04, "rev-vdW-DF2_prefactor_over_the_top_at_300_°C_per_s": "2.2e+12", "log10_rate_constant_per_s": {"rev-vdW-DF2": [12.6, 12.6, 12.6], "r²SCAN+rVV10": [12.1, 12.2, 12.2], "optB88-vdW": [12.6, 12.5, 12.5], "RPBE": [8.9, 9.5, 10.0], "range": [3.7, 3.1, 2.6], "range_without_RPBE": [0.5, 0.4, 0.4]}}}, "in_rev-vdW-DF2": {"apart": {"Ti(cyclo[CCHCHCHCH])(Cp)*": "Ti to 1 N and 4 Ti; C to 1 Ti (×2); H to 1 Ti", "Ti(Cp)*": "Ti to 1 N and 4 Ti", "cyclo[CCHCHCHCH]*": "C to 1 Ti (×3)"}, "along_the_path": {"before": {"eV_against_the_top_on_the_structures_mesh": -0.15, "parting_Ti1–C15_Å": 2.79, "bonded": "Ti to 1 N and 4 Ti; C to 1 Ti (×4)"}, "top": {"eV_against_the_top_on_the_structures_mesh": 0.0, "parting_Ti1–C15_Å": 3.5, "bonded": "Ti to 1 N and 4 Ti; C to 1 Ti (×3)"}, "after": {"eV_against_the_top_on_the_structures_mesh": -0.04, "parting_Ti1–C15_Å": 3.79, "bonded": "Ti to 1 N and 4 Ti; C to 1 Ti (×3)"}}, "at_the_top": {"bonds_to_the_slab_Å": {"Ti1–N(s)": [1.94], "Ti1–Ti(s)": [2.88, 2.99, 2.99, 3.04], "C12–Ti(s)": [2.16], "C13–Ti(s)": [2.57], "C19–Ti(s)": [2.57]}, "own_bonds_Å": {"Ti1–C2": 2.4, "Ti1–C4": 2.4, "C2–C4": 1.42, "Ti1–C6": 2.32, "C4–C6": 1.42, "Ti1–C8": 2.26, "C6–C8": 1.44, "Ti1–C10": 2.32, "C2–C10": 1.42, "C8–C10": 1.44, "C12–C13": 1.44, "C13–C15": 1.43, "C15–C17": 1.41, "C12–C19": 1.44, "C17–C19": 1.43}, "bader_charge_e": -0.52, "bader_charges_e": {"Ti1": 1.15, "C2": -0.14, "C4": -0.14, "C6": -0.16, "C8": -0.25, "C10": -0.16, "C12": -0.38, "C13": -0.19, "C15": -0.13, "C17": -0.13, "C19": -0.19}, "work_function_eV": {"clean": 3.18, "with_it": 3.71}, "d_band_centre_of_the_bonded_atoms_when_clean_eV": 0.79, "moment_of_the_cell_μB": 0.94, "largest_move_of_a_slab_atom_Å": 0.24, "wavenumbers_cm-1": "98i 45 66 73 78 104 113 129 156 187 240 294 323 326 376 580 584 591 629 652 716 737 747 752 772 800 802 813 821 824 852 872 982 985 987 991 1025 1039 1046 1095 1099 1118 1236 1248 1283 1323 1344 1347 1389 1403 1411 3024 3026 3044 3055 3069 3120 3131 3143 3147", "structure_Å": "Ti1 0.00 0.00 1.93; C2 -0.41 0.70 4.19; H3 -1.31 0.43 4.73; C4 0.81 -0.03 4.19; H5 0.99 -0.96 4.73; C6 1.73 0.63 3.34; H7 2.76 0.34 3.15; C8 1.08 1.79 2.80; H9 1.57 2.61 2.26; C10 -0.25 1.83 3.34; H11 -1.00 2.60 3.15; C12 -2.82 -4.71 2.03; C13 -1.42 -4.58 2.29; H14 -0.71 -5.41 2.36; C15 -1.11 -3.24 2.68; H16 -0.15 -2.87 3.04; C17 -2.32 -2.51 2.68; H18 -2.45 -1.48 3.04; C19 -3.37 -3.41 2.29; H20 -4.44 -3.17 2.36; Ti(s) 1.07 1.78 -0.07; Ti(s) 1.84 -1.20 -0.10; Ti(s) -1.92 1.06 -0.10; Ti(s) -1.16 -1.94 -0.11; N(s) -0.05 -0.08 -0.01; Ti(s) -3.31 -5.53 0.08; Ti(s) -0.43 -4.78 -0.07; Ti(s) -4.01 -2.62 -0.07"}}, "notes": ["Whatever has over nine atoms other than H is in a wider cell than the rest. Each energy is taken against its own cell's clean slab."], "run_times": ["a search for a fragment's poses with the learned potential PET-MAD (140 atoms): 961 s on 16 vCPUs (AMD EPYC).", "a search for a step's saddles with the learned potential PET-MAD (140 atoms): 4,718 s on 16 vCPUs (AMD EPYC).", "rev-vdW-DF2 search for a saddle and its ends in our DFT code, with the learned potential PET-MAD choosing the steps, 3 runs (140 atoms): 1,642 to 24,333 s each on 16 vCPUs (AMD EPYC, Intel Xeon).", "rev-vdW-DF2 relaxation of a slab in our DFT code (120 atoms): 53 s on 16 vCPUs (AMD EPYC).", "rev-vdW-DF2 single point on a slab in our DFT code, with a search for lower electronic states, 3 runs (120 to 140 atoms): 85 to 949 s each on 16 vCPUs (AMD EPYC, Intel Xeon).", "r²SCAN+rVV10 single point on a slab in our DFT code, with a search for lower electronic states, 2 runs (120 to 140 atoms): 297 to 608 s each on 16 vCPUs (AMD EPYC, Intel Xeon).", "optB88-vdW single point on a slab in our DFT code, with a search for lower electronic states, 2 runs (120 to 140 atoms): 63 to 711 s each on 16 vCPUs (AMD EPYC, Intel Xeon).", "RPBE single point on a slab in our DFT code, with a search for lower electronic states, 2 runs (120 to 140 atoms): 45 to 1,426 s each on 16 vCPUs (Intel Xeon).", "searches for saddles and their ends with a learned potential, and not DFT (140 atoms): 31 s on one shared H100.", "rev-vdW-DF2 force constants of an adsorbate by finite differences in our DFT code, 4 runs (140 atoms): 1,083 to 3,034 s each on 16 vCPUs (AMD EPYC, Intel Xeon)."]}